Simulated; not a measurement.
{"title": "On SrF₂(111), one Sr atom takes 1 TMEDA", "sort": "ligand addition", "process": "A model of a step in thermal atomic layer etching. Materials and reagents are varied systematically, so this pair needn't be a known or workable etch.", "surface": "SrF₂(111). The reacting atom is one of the top Sr atoms, chosen for its low coordination. It starts with 7 F as neighbours, of which no F is terminal.", "notation": "Each energy is that of its equation's right side less the left, so it's negative where energy is released. What isn't in square brackets is a gas. TMEDA is tetramethylethylenediamine.", "series": [{"series": "On fluorides and fluorinated surfaces, a metal atom takes 1 TMEDA", "what_changes": "the surface", "here": "SrF₂(111)"}, {"series": "On the (111) face of a fluorite difluoride, a metal atom takes 1 TMEDA", "what_changes": "the compound", "here": "SrF₂"}, {"series": "On SrF₂(111), one Sr atom takes 1 of a neutral base", "what_changes": "the ligand", "here": "TMEDA"}], "method": {"slab": "The slab was cut from the crystal, at r²SCAN+rVV10's lattice, as a stoichiometric and nonpolar one whose ending the learned potential PET-MAD chose. Both its sides were relaxed in r²SCAN+rVV10 before its lowest atoms were held. For this record DFT relaxed all but the 18 held atoms of the slab's 81 (Sr₂₇F₅₄), in a periodic cell of 12.23 by 12.23 Å at 60° (1.29 nm²) that is 27.5 Å high.", "dft": "Plane-wave PAW DFT in our DFT code, with a cutoff of 570 eV (around which the plane waves fade out), the Γ point alone, Gaussian smearing of 0.02 eV and a dipole correction. Each gas is one molecule in a box, at the same cutoff. Structures were converged on r²SCAN+rVV10's own forces, to 0.03 eV/Å unless a doubt says otherwise, by our optimiser, in which a learned potential only chooses the next point. Each energy is then a single point with a search for lower electronic states, magnetic ones included. The values in HSE06-D3(BJ), rev-vdW-DF2, RPBE and ωB97M-V are such single points on r²SCAN+rVV10's structures, and not those methods' own minima or saddles. RPBE has no dispersion term, so can put a state that dispersion binds, as it does a large adsorbed molecule, far too high.", "search": "Each changed surface was searched with the potential PET-MAD-S 1.6, learned from r²SCAN without spin, with D3(BJ) added, in 144 to 480 relaxations from random starts, short hot dynamics, ligands placed anew and hops of anions. Only forms in which every ligand is whole and bonded to the reacting atom, and no other metal atom has moved by over 1.6 Å, were counted. Those counts include a deeper search, from new starts and with more moves of anions, for the surface without its Sr atom and 2 F. The vacancy was also searched without the limit on moves, which gained 0.1 eV at most. Molecules' shapes and spins were searched with the learned potential OrbMol-v2. DFT relaxed the lowest one or few of each, and its own lowest is given. A lower form may exist.", "crystal": "The bulk crystal is SrF₂ in the space group Fm-3m, relaxed in r²SCAN+rVV10, with a 6×6×6 mesh of k-points."}, "known_errors": ["This sort of step hasn't been checked against measurements on surfaces.", "A search with twice the effort and another seed led DFT to a form of one of the changed surfaces over 0.1 eV lower in 11 of 46 repeated cases (by up to 1.33 eV). Those repeats were made without any deeper search. On halides, slabs with 1.5 to 2.1 times the atoms changed 12 cases' energies by 0.076 eV on average (2.1% of their mean size), and by at most 0.22. VASP, on the same structures and where it found the same total moments, changed 26 cases' energies by 0.035 eV on average (1.3% of their mean size), and by at most 0.18. A finer k-mesh changed 24 cases' energies by 0.007 eV on average (0.2% of their mean size), and by at most 0.08.", "With two or more ligands on the atom, one search alone can miss a far lower form. ", "Molecules and crystals passed our check of the changes between like cases, against measured or tabulated enthalpies, which include the vibrations that these energies lack. r²SCAN+rVV10's mean errors, with their shares of the enthalpies' mean size, were 0.17 eV (5%) for 19 sublimations of halides, 0.10 eV (9%) for 13 gaseous dimers and adducts, 0.31 eV (33%) for 9 gas reactions that each exchange two to four F for Cl (half of it from InF₃ alone) and 0.33 eV (35%) for 4 reactions that form gaseous acetylacetonates. In the first two groups its values mostly lie above the enthalpies. On r²SCAN+rVV10's structures the four shares were 4, 8, 50 and 52% in HSE06-D3(BJ); 11, 10, 39 and 46% in rev-vdW-DF2; 43, 42, 41 and 53% in RPBE; 4, 5, 35 and 24% in ωB97M-V.", "Energies are electronic ones, extrapolated to no smearing, with no zero-point, thermal or entropy terms and no spin–orbit coupling. They hold for this slab and coverage, and the slab's size wasn't varied for this case.", "These are differences between minima. No barrier was calculated, nor any decomposition of the ligands, and each gas is the one written molecule, though some would condense or form larger ones."], "values": [{"quantity": "energy to take up the last ligand", "definition": "[the starting surface] + TMEDA → [the surface with 1 TMEDA on its Sr atom]", "eV": {"r²SCAN+rVV10": -0.98, "HSE06-D3(BJ)": -1.1, "rev-vdW-DF2": -0.82, "RPBE": 0.24, "ωB97M-V": -1.0}, "agreement": "The 4 methods with dispersion agree on the sign, and span 0.28 eV, or 29% of r²SCAN+rVV10's value. RPBE, without dispersion, has the opposite sign to r²SCAN+rVV10."}, {"quantity": "energy for the atom to leave with its ligands", "definition": "[the surface with 1 TMEDA on its Sr atom] → [the surface without its Sr atom and 2 F] + SrF₂(TMEDA)", "eV": {"r²SCAN+rVV10": 6.24, "HSE06-D3(BJ)": 6.27, "rev-vdW-DF2": 5.63, "RPBE": 3.87, "ωB97M-V": 6.33}, "agreement": "The 4 methods with dispersion agree on the sign, and span 0.70 eV, or 11% of r²SCAN+rVV10's value. RPBE, without dispersion, has the same sign as r²SCAN+rVV10."}, {"quantity": "energy for the atom to leave as its plain halide", "definition": "[the starting surface] → [the surface without its Sr atom and 2 F] + SrF₂", "eV": {"r²SCAN+rVV10": 6.8, "HSE06-D3(BJ)": 6.65, "rev-vdW-DF2": 6.22, "RPBE": 5.05, "ωB97M-V": 6.88}, "agreement": "The 4 methods with dispersion agree on the sign, and span 0.66 eV, or 10% of r²SCAN+rVV10's value. RPBE, without dispersion, has the same sign as r²SCAN+rVV10."}, {"quantity": "energy of the whole removal from this site", "definition": "[the starting surface] + TMEDA → [the surface without its Sr atom and 2 F] + SrF₂(TMEDA)", "eV": {"r²SCAN+rVV10": 5.26, "HSE06-D3(BJ)": 5.17, "rev-vdW-DF2": 4.82, "RPBE": 4.11, "ωB97M-V": 5.33}, "agreement": "The 4 methods with dispersion agree on the sign, and span 0.51 eV, or 10% of r²SCAN+rVV10's value. RPBE, without dispersion, has the same sign as r²SCAN+rVV10."}, {"quantity": "energy of the whole removal from the bulk crystal", "definition": "[one Sr atom's share of the bulk crystal] + TMEDA → SrF₂(TMEDA)", "eV": {"r²SCAN+rVV10": 3.1, "HSE06-D3(BJ)": 3.1, "rev-vdW-DF2": 2.8, "RPBE": 2.35, "ωB97M-V": 3.09}, "agreement": "The 4 methods with dispersion agree on the sign, and span 0.30 eV, or 10% of r²SCAN+rVV10's value. RPBE, without dispersion, has the same sign as r²SCAN+rVV10."}], "states": {"about": "All of these are r²SCAN+rVV10's, unless a key names another method. An atom's number is its place in the cell, and a bonded neighbour is any atom within about 1.3 times the sum of the covalent radii. A slab's gap and edges are those of the whole thin slab at its k-points, surface states and underside included, so they aren't the material's own. Where a molecule has no bound empty level, its LUMO is a state of its box. The dipole is the whole cell's, and is positive where its positive end is on top. Numbers differ from state to state. Positions are those of the reacting atom, its ligands and their bonded neighbours, or of the atoms around a vacancy, with the vacuum along +z.", "each": [{"state": "the starting surface", "formula": "Sr₂₇F₅₄", "bonded_neighbours_Å": {"Sr21": "F45 2.47, F70 2.49, F71 2.49, F65 2.49, F43 2.50, F63 2.50, F44 2.50"}, "bonds_that_tie_it_to_the_surface_Å": {"Sr21": [2.47, 2.49, 2.49, 2.49, 2.5, 2.5, 2.5]}, "bader_charges_e": {"Sr21": 1.72}, "gap_eV": {"r²SCAN+rVV10": 7.2, "HSE06-D3(BJ)": 8.32}, "band_edges_from_the_vacuum_eV": {"r²SCAN+rVV10": {"highest_filled": -8.15, "lowest_empty": -0.95}, "HSE06-D3(BJ)": {"highest_filled": -9.22, "lowest_empty": -0.9}}, "dipole_e_Å": 0.0, "positions_Å": "Sr21 10.19 3.53 13.45; F43 10.19 1.17 12.61; F44 12.23 4.70 12.61; F45 10.19 3.53 10.98; F63 8.15 4.70 12.61; F65 12.23 2.35 14.26; F70 10.19 5.88 14.25; F71 8.15 2.35 14.26"}, {"state": "the surface with 1 TMEDA on its Sr atom", "formula": "Sr₂₇C₆H₁₆N₂F₅₄", "other_starts_relaxed_by_dft_lie_higher_by_eV": [0.0, 0.0], "bonded_neighbours_Å": {"Sr21": "F65 2.46, F71 2.52, F63 2.52, F70 2.53, F43 2.53, F45 2.54, F44 2.54, N82 2.86"}, "bonds_that_tie_it_to_the_surface_Å": {"Sr21": [2.46, 2.52, 2.52, 2.53, 2.53, 2.54, 2.54]}, "ligands'_bonds_to_metal_atoms_Å": ["TMEDA: N82–Sr21 2.86, N87–Sr25 2.98"], "rise_from_its_starting_place_Å": 0.08, "bader_charges_e": {"Sr21": 1.71, "N82": -1.04, "N87": -1.04, "sum over the ligands": 0.02}, "gap_eV": {"r²SCAN+rVV10": 4.97, "HSE06-D3(BJ)": 5.61}, "band_edges_from_the_vacuum_eV": {"r²SCAN+rVV10": {"highest_filled": -5.59, "lowest_empty": -0.61}, "HSE06-D3(BJ)": {"highest_filled": -6.28, "lowest_empty": -0.67}}, "dipole_e_Å": 0.4, "positions_Å": "Sr21 10.18 3.52 13.53; Sr25 14.25 3.53 13.56; F43 10.16 1.16 12.61; F44 12.24 4.71 12.65; F45 10.19 3.53 10.99; F63 8.15 4.71 12.62; F65 12.21 2.28 14.13; F70 10.21 5.95 14.21; F71 8.09 2.33 14.29; N82 10.21 3.56 16.39; C83 9.79 2.34 17.08; C84 9.23 4.61 16.68; C85 11.55 4.03 16.77; C86 12.57 2.90 16.91; N87 13.93 3.26 16.51; C88 14.43 4.42 17.24; C89 14.79 2.11 16.79; H90 8.77 2.11 16.76; H91 10.42 1.50 16.81; H92 9.80 2.47 18.17; H93 9.56 5.55 16.23; H94 9.11 4.75 17.77; H95 8.26 4.33 16.26; H96 11.50 4.60 17.71; H97 11.89 4.73 16.00; H98 12.58 2.54 17.96; H99 12.28 2.08 16.27; H100 15.46 4.62 16.95; H101 13.84 5.31 17.00; H102 14.41 4.26 18.33; H103 15.81 2.33 16.48; H104 14.78 1.85 17.86; H105 14.44 1.25 16.22"}, {"state": "TMEDA", "formula": "C₆H₁₆N₂", "bader_charges_e": {"N6": -1.03}}, {"state": "the surface without its Sr atom and 2 F", "formula": "Sr₂₆F₅₂", "other_starts_relaxed_by_dft_lie_higher_by_eV": [0.28, 0.48], "bonded_neighbours_Å": {"F62": "Sr20 2.35, Sr19 2.44, Sr18 2.46", "F42": "Sr26 2.36, Sr23 2.44, Sr8 2.46", "F43": "Sr21 2.41, Sr24 2.41, Sr9 2.51", "F44": "Sr9 2.38, Sr18 2.38, Sr8 2.38", "F68": "Sr19 2.34, Sr23 2.34", "Sr20": "F62 2.35, F50 2.39, F51 2.41, F69 2.43, F52 2.46, F65 2.49", "Sr26": "F42 2.36, F50 2.38, F53 2.41, F63 2.43, F56 2.46, F65 2.48", "Sr24": "F58 2.36, F61 2.40, F43 2.41, F67 2.44, F56 2.46, F64 2.47"}, "gap_eV": {"r²SCAN+rVV10": 5.98, "HSE06-D3(BJ)": 7.01}, "dipole_e_Å": 0.24, "positions_Å": "Sr20 8.00 7.05 13.36; Sr24 8.29 14.25 13.37; Sr26 6.03 10.44 13.36; F42 4.12 11.61 12.62; F43 6.28 15.40 12.67; F44 10.20 3.54 10.73; F62 8.04 4.81 12.62; F68 7.66 2.07 14.63"}, {"state": "SrF₂(TMEDA)", "formula": "SrC₆H₁₆N₂F₂", "other_starts_relaxed_by_dft_lie_higher_by_eV": [0.0], "bonded_neighbours_Å": {"Sr1": "F3 2.17, F2 2.19, N9 2.65, N4 2.76, C10 3.12"}, "bader_charges_e": {"Sr1": 1.64, "F2": -0.85, "F3": -0.86, "N4": -1.07, "N9": -1.08}, "homo_lumo_gap_eV": {"r²SCAN+rVV10": 5.34, "HSE06-D3(BJ)": 5.77}, "positions_Å": "Sr1 7.05 9.00 10.81; F2 8.56 7.52 11.34; F3 6.53 10.79 11.92; N4 7.88 8.23 8.29; C5 7.26 8.67 7.05; C6 7.82 6.76 8.39; C7 9.28 8.65 8.39; C8 9.45 10.16 8.54; N9 8.86 10.65 9.79; C10 9.79 10.50 10.92; C11 8.43 12.04 9.69; H12 6.24 8.29 6.99; H13 7.22 9.76 6.99; H14 7.81 8.30 6.17; H15 8.24 6.45 9.34; H16 8.37 6.28 7.56; H17 6.78 6.43 8.33; H18 9.84 8.32 7.50; H19 9.71 8.14 9.26; H20 10.52 10.41 8.48; H21 8.96 10.67 7.71; H22 9.29 10.83 11.83; H23 10.07 9.45 11.04; H24 10.69 11.11 10.77; H25 7.92 12.31 10.62; H26 9.27 12.72 9.51; H27 7.72 12.15 8.87"}, {"state": "SrF₂", "formula": "SrF₂", "bonded_neighbours_Å": {"Sr1": "F3 2.11, F2 2.11"}, "bader_charges_e": {"Sr1": 1.68, "F3": -0.84}}]}, "run_times": ["r²SCAN+rVV10 relaxation in our DFT code, with the learned potential PET-MAD choosing the steps, 10 runs (78 to 105 atoms): 25 to 168 s each on 16 vCPUs (AMD EPYC, Intel Xeon).", "r²SCAN+rVV10 single point in our DFT code, with a search for lower electronic states, 10 runs (78 to 105 atoms): 33 to 113 s each on 16 vCPUs (AMD EPYC, AMD EPYC 9755, Intel Xeon 6975P-C).", "search for low forms with the learned potential PET-MAD and D3(BJ), 5 runs (78 to 105 atoms): 1,191 to 2,594 s each on 16 vCPUs (AMD EPYC, Intel Xeon).", "search for low forms with the learned potential PET-MAD and D3(BJ) (81 atoms): 1,567 s on 32 vCPUs (AMD EPYC).", "rev-vdW-DF2 single point in our DFT code, with a search for lower electronic states, 4 runs (78 to 105 atoms): 29 to 139 s each on 16 vCPUs (AMD EPYC, Intel Xeon).", "RPBE single point in our DFT code, with a search for lower electronic states, 4 runs (78 to 105 atoms): 20 to 170 s each on 16 vCPUs (AMD EPYC, Intel Xeon).", "HSE06-D3(BJ) single point in our DFT code, with a search for lower electronic states, 3 runs (78 to 81 atoms): 13 to 14 s each on one H200.", "ωB97M-V single point in our DFT code, with a search for lower electronic states, 2 runs (78 to 81 atoms): 20 to 23 s each on one H200.", "HSE06-D3(BJ) single point in our DFT code, with a search for lower electronic states (105 atoms): 14 s on one H100.", "ωB97M-V single point in our DFT code, with a search for lower electronic states, 2 runs (78 to 105 atoms): 22 to 26 s each on one H100.", "search for a molecule's low forms with the learned potential OrbMol-v2, 3 runs (3 to 27 atoms): 8 to 129 s each on 8 vCPUs (AMD EPYC).", "r²SCAN+rVV10 relaxation of a molecule in our DFT code, with the learned potential OrbMol-v2 choosing the steps, 4 runs (3 to 27 atoms): 28 to 107 s each on 16 vCPUs (AMD EPYC, Intel Xeon).", "r²SCAN+rVV10 single point of a molecule in our DFT code, with a search for lower electronic states, 2 runs (3 to 24 atoms): 29 to 62 s each on 8 vCPUs (AMD EPYC).", "rev-vdW-DF2 single point of a molecule in our DFT code, with a search for lower electronic states, 2 runs (3 to 24 atoms): 26 to 32 s each on 8 vCPUs (AMD EPYC).", "RPBE single point of a molecule in our DFT code, with a search for lower electronic states, 2 runs (3 to 24 atoms): 10 to 18 s each on 8 vCPUs (AMD EPYC).", "HSE06-D3(BJ) single point of a molecule in our DFT code, with a search for lower electronic states (24 atoms): 14 s on one H200.", "ωB97M-V single point of a molecule in our DFT code, with a search for lower electronic states (24 atoms): 26 s on one H200.", "r²SCAN+rVV10 single point of a molecule in our DFT code, with a search for lower electronic states, 2 runs (27 atoms): 78 to 81 s each on 16 vCPUs (AMD EPYC 9755, Intel Xeon 6975P-C).", "rev-vdW-DF2 single point of a molecule in our DFT code, with a search for lower electronic states (27 atoms): 48 s on 16 vCPUs (AMD EPYC 9755).", "RPBE single point of a molecule in our DFT code, with a search for lower electronic states (27 atoms): 29 s on 16 vCPUs (AMD EPYC 9755).", "HSE06-D3(BJ) single point of a molecule in our DFT code, with a search for lower electronic states (27 atoms): 142 s on 16 vCPUs (AMD EPYC 9755).", "ωB97M-V single point of a molecule in our DFT code, with a search for lower electronic states (27 atoms): 200 s on 16 vCPUs (Intel Xeon 6975P-C).", "HSE06-D3(BJ) single point of a molecule in our DFT code, with a search for lower electronic states (3 atoms): 25 s on 8 vCPUs (AMD EPYC).", "ωB97M-V single point of a molecule in our DFT code, with a search for lower electronic states (3 atoms): 75 s on 8 vCPUs (AMD EPYC).", "r²SCAN+rVV10 single point of the bulk crystal in our DFT code, with a search for lower electronic states (3 atoms): 4 s on 16 vCPUs (AMD EPYC).", "rev-vdW-DF2 single point of the bulk crystal in our DFT code, with a search for lower electronic states (3 atoms): 4 s on 16 vCPUs (AMD EPYC).", "RPBE single point of the bulk crystal in our DFT code, with a search for lower electronic states (3 atoms): 3 s on 16 vCPUs (AMD EPYC).", "HSE06-D3(BJ) single point of the bulk crystal in our DFT code, with a search for lower electronic states (3 atoms): 30 s on 16 vCPUs (AMD EPYC).", "ωB97M-V single point of the bulk crystal in our DFT code, with a search for lower electronic states (3 atoms): 18 s on one H200."]}